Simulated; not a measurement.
{"material": "amorphous H₃₈Si₃₄N₂₈ at 1.779 g/cm³", "nominal_atomic_percent": {"H": 38.0, "N": 28.0, "Si": 34.0}, "how_its_cells_were_made": "Learned potentials (NEPs) cooled 6 melts of about 136 atoms (starting temperature 3100 to 3700 K) at 7.4 to 27 K/ps, at the stated density. Of several coolings of each, the amorphous one of lowest energy was annealed by the learned potential PET-MAD. The amorphous ones were 6 from the NEP fitted to PBEsol. VASP, in r²SCAN+rVV10 without spin, then relaxed each glass's atoms at 0 K. Springs hindered gas molecules from forming while it was hot. The density is an input. So fast a quench leaves far more dangling bonds than a real film has, and the composition may really crystallise or unmix.", "cell": "Number 4 of 6. One cell's values scatter about the glass's.", "atoms_in_the_cell": {"H": 51, "N": 39, "Si": 46}, "structure": {"method": "A learned potential's quench, last relaxed in r²SCAN+rVV10 by our DFT code.", "cubic_cell_side_angstrom": 12.082, "positions_angstrom": {"H": [[4.65, 6.73, 4.15], [11.97, 10.84, 0.29], [10.28, 7.04, 10.03], [1.51, 10.42, 3.14], [9.89, 4.94, 8.67], [4.92, 11.45, 6.34], [9.71, 2.19, 11.75], [0.02, 3.75, 9.85], [8.33, 9.14, 9.47], [0.48, 7.37, 9.35], [5.72, 2.17, 3.39], [11.89, 2.72, 0.15], [2.57, 5.46, 3.11], [3.19, 8.4, 6.01], [2.66, 0.11, 0.57], [5.04, 0.11, 4.06], [5.73, 2.15, 1.58], [8.05, 7.25, 5.04], [8.09, 7.25, 10.25], [1.46, 3.47, 3.98], [1.01, 1.72, 9.03], [6.86, 5.89, 3.58], [10.33, 9.61, 1.2], [0.52, 5.01, 7.48], [4.94, 5.17, 2.31], [9.72, 5.67, 3.65], [3.21, 1.27, 5.12], [3.71, 3.61, 9.89], [6.3, 9.43, 8.4], [0.85, 8.62, 12.0], [0.33, 11.93, 7.58], [7.62, 4.23, 10.52], [0.88, 0.95, 11.31], [1.31, 8.03, 3.58], [5.0, 0.32, 0.26], [10.76, 11.44, 8.58], [3.31, 2.74, 0.05], [5.19, 10.24, 0.73], [2.52, 6.07, 8.17], [6.49, 6.33, 11.78], [1.11, 0.4, 4.35], [6.18, 10.05, 3.1], [11.85, 3.12, 7.52], [11.41, 7.56, 2.27], [2.92, 8.38, 10.16], [1.42, 2.21, 6.4], [6.32, 7.8, 6.6], [6.14, 8.07, 1.36], [11.37, 4.93, 0.94], [1.35, 3.83, 1.57], [8.81, 7.73, 1.55]], "N": [[3.9, 2.95, 7.04], [4.88, 5.58, 7.14], [5.9, 6.36, 9.21], [10.45, 5.75, 6.2], [6.31, 3.51, 8.39], [6.84, 11.28, 10.18], [7.98, 1.78, 9.64], [10.68, 8.18, 7.68], [8.86, 9.74, 8.85], [8.77, 9.65, 3.35], [7.89, 3.2, 4.35], [5.7, 2.42, 11.07], [9.48, 11.71, 10.84], [7.81, 5.71, 7.22], [3.32, 0.99, 10.25], [1.33, 10.32, 5.76], [0.92, 7.36, 6.51], [5.94, 8.69, 10.86], [9.47, 10.21, 6.1], [1.93, 9.69, 8.05], [7.22, 11.34, 5.14], [8.27, 0.41, 7.6], [10.66, 3.39, 4.61], [11.14, 10.97, 3.96], [10.98, 8.19, 4.8], [2.87, 0.27, 7.53], [4.23, 10.6, 9.39], [6.04, 1.75, 5.9], [10.42, 1.82, 9.18], [7.83, 9.89, 0.5], [11.24, 9.48, 10.23], [9.51, 0.89, 5.15], [7.59, 0.6, 0.49], [0.16, 5.74, 4.08], [5.5, 0.88, 8.43], [1.77, 10.68, 10.63], [9.14, 3.15, 6.96], [2.52, 5.11, 5.72], [5.16, 4.23, 4.8]], "Si": [[3.98, 0.16, 8.88], [11.26, 7.34, 6.32], [5.46, 2.3, 7.43], [1.87, 8.83, 6.52], [6.02, 1.38, 0.38], [5.74, 0.11, 5.37], [2.15, 0.18, 11.26], [9.2, 9.01, 7.33], [5.42, 5.55, 3.67], [10.71, 5.09, 4.6], [10.13, 10.64, 9.62], [11.93, 2.62, 8.91], [1.57, 11.2, 7.26], [7.94, 11.32, 11.59], [7.74, 7.33, 6.49], [9.36, 4.9, 7.29], [9.23, 2.62, 5.27], [10.25, 0.4, 3.53], [5.79, 9.95, 9.68], [8.63, 11.75, 6.04], [6.34, 5.2, 7.98], [7.08, 0.37, 8.93], [0.77, 11.03, 4.28], [3.97, 2.49, 10.82], [4.57, 6.96, 8.19], [6.84, 3.09, 10.0], [11.98, 3.63, 1.32], [2.81, 1.7, 6.49], [4.07, 4.47, 6.13], [6.63, 7.11, 10.54], [8.99, 9.2, 1.66], [9.06, 1.9, 8.11], [0.4, 9.88, 11.36], [10.1, 9.7, 4.53], [6.22, 2.86, 4.57], [1.7, 4.92, 4.18], [6.21, 9.21, 0.42], [2.74, 9.72, 9.56], [7.42, 10.79, 3.49], [1.62, 5.86, 7.0], [12.04, 7.42, 3.6], [8.13, 0.62, 2.26], [8.31, 2.98, 2.54], [10.68, 2.64, 2.99], [11.21, 7.97, 9.33], [9.51, 1.34, 10.58]]}}, "density": {"method": "It's an input.", "g_per_cm3": 1.78}, "pressure": {"method": "The static pressure at that density, in r²SCAN+rVV10 by our DFT code.", "known_error": "It was within 1.5 GPa of VASP's in 19 films. It depends on the quench, and isn't a prediction of a deposited film's stress.", "gpa": -1.2}, "thermal_conductivity": {"method": "Calculated by the harmonic theory of Allen and Feldman, in r²SCAN+rVV10 without spin, by our plane-wave PAW DFT code. That relaxed the cell's atoms again at its volume, to 0.003 eV/Å, and found its force constants by perturbation theory, at 500 eV and the k-point (¼, ¼, ¼). They were interpolated to 4×4×4 wavevectors, with the long-ranged forces of the Born charges. A mode's diffusivity sums its couplings to the others by the heat flux, and we gave that sum's delta function a Gaussian's standard deviation of 1.7 meV, which is four spacings of the lower half of the modes. The modes have Bose–Einstein statistics, and the structure is frozen at every temperature. Anharmonicity, the long free paths of sound waves, any electrons' heat and a film's interfaces are left out.", "known_error": "It failed its check, and can read far too low. For 17 films of silicon nitride, silicon and carbon at room temperature, it gave a median 0.7 of the measured value, and 0.4 to 1.0 for eight in ten. It told them apart no better than one constant does. Hydrogenated silicon came out at a third of the measured value, and a bulk diamond-like carbon at under a tenth. Three carbon films read 0.8 to 1.5 at room temperature, and 0.4 to 0.9 at 100 K.", "at_300_k_w_per_m_k": 0.476, "along_x_y_and_z_at_300_k_w_per_m_k": [0.523, 0.54, 0.365], "by_temperature_w_per_m_k": {"100 K": 0.228, "150 K": 0.317, "200 K": 0.382, "250 K": 0.434, "300 K": 0.476, "400 K": 0.537, "500 K": 0.576, "600 K": 0.603}}, "dielectric_response": {"method": "Perturbation theory in r²SCAN+rVV10 by our DFT code, on a shifted 2×2×2 mesh, with the ions' part from the harmonic modes at Γ. One soft mode can dominate that part in a cell.", "known_error": "These weren't checked against measurements, and defect levels in a quenched cell's gap can inflate them. In 16 cells the electronic constant was a median 7% above that of a method in VASP, and the static one 11%.", "electronic_dielectric_constant": 3.23, "static_dielectric_constant": 4.82, "mean_born_charges_e": {"H": -0.39, "N": -2.24, "Si": 2.33}}, "run_times": ["r²SCAN+rVV10 relaxation, perturbation theory with a field and Allen–Feldman sums in our DFT code (136 atoms): 1,827 s on 16 vCPUs (AMD EPYC)."]}